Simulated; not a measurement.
{"formula": "CoIr3", "space_group": "Pmmn", "property": "magnetic ground state among collinear orders", "method": {"name": "r²SCAN", "program": "dft", "known_error": "On metals of V to Ni other than oxides and halides in our tests, it told rightly whether a magnet has a net moment or is an antiferromagnet in 82 of 96, made strong magnets' net moments 14% too large on average, and gave moments to 13 of 22 that have no magnetic order. Its competing phases and elements may have used any of our builds. Put on one zero, their energies agreed within 0.13 meV per atom in nine of ten, but about one magnetic run in fifty ended in another state."}, "notes": ["The moments are spins alone, and a site's is that within a sphere whose radius is about 0.4 of its atom's shortest bond.", "A label such as Ir1 counts that element's sites, in the structure's order.", "The values with spin–orbit coupling rest on a further run, with no atom moved and the spins started along c. All the others leave it out.", "Moments that are too large can reverse the polarisation's sign, as they do in iron.", "r²SCAN puts the magnetic metals Cr, Fe and Co too low in energy beside many of their compounds, so one that has been made can seem unstable, most of all where that element is among its competing phases.", "In our tests r²SCAN made most magnetic metals' net moments too large, a few by over half. A weak moment can be several times too large, and even a large one may not be real."], "caution": "Some of these results are doubtful; see the notes after them.", "structure": {"origin_choice": 2, "cell": {"a": 4.32, "b": 5.397, "c": 4.643}, "sites": [["Co", "2a", 0.25, 0.25, 0.1697], ["Ir", "2b", 0.25, 0.75, 0.161], ["Ir", "4e", 0.25, 0.5016, 0.669]], "relaxed_in": "r²SCAN", "starting_structure": "a calculated one from the Alexandria database"}, "values": {"magnetic_order": "ferromagnetic", "kind_of_order_is_decided_in_this_method": true, "net_moment_μB_per_formula_unit": 2.9, "magnetisation_T": 0.63, "site_moments_μB": {"Co": 2.09, "Ir1": 0.27, "Ir2": 0.34}, "spin_polarisation_at_fermi_level_percent": -16, "with_spin_orbit": {"sizes_of_spin_moments_μB": {"Co": 2.07, "Ir": 0.33}, "net_spin_moment_μB_per_formula_unit": 2.92}, "without_it_on_the_same_k_points": {"sizes_of_spin_moments_μB": {"Co": 2.09, "Ir": 0.33}, "net_spin_moment_μB_per_formula_unit": 2.95}, "list_of_orders": [{"order": "parallel spins", "energy_meV_per_magnetic_atom": 0}, {"order": "spins opposed in 1/4 of the Co–Co pairs at 3.80 Å, none at 4.64 Å and half at 5.40 Å", "energy_meV_per_magnetic_atom": 25}, {"order": "spins opposed in half of the Co–Co pairs at 3.80 Å, none at 4.64 Å and all at 5.40 Å", "energy_meV_per_magnetic_atom": 66}, {"order": "spins opposed in half of the Co–Co pairs at 3.80 Å, all at 4.64 Å and all at 5.40 Å", "energy_meV_per_magnetic_atom": 74}, {"order": "spins opposed in all of the Co–Co pairs at 3.80 Å, all at 4.64 Å and none at 5.40 Å", "energy_meV_per_magnetic_atom": 114}]}, "ground_state": {"method": "r²SCAN", "program": "dft", "energy_above_hull_meV_per_atom": 36}, "notes_on_the_results": {"notes": ["By their coarse meshes of k-points, the list's energies can be several meV off.", "The polarisation is averaged over about 0.1 eV, and is negative since it favours the minority spin.", "Another structure of this formula, one built by analogy with a form of NiIr₃, in space group I4/mmm, lies 34 meV per atom below the crystal.", "This is the lowest state found from 13 collinear starts. The list's distances and energies, per Co, are from rougher runs with fewer k-points, on the structure relaxed from parallel spins. With the two compared states relaxed and with the full k-points, the best other state of short period (spins opposed in half of the pairs at 3.80 Å, none at 4.64 Å and all at 5.40 Å) lies 61 meV per Co higher. An order that turns over less often, as with two layers up and two down, or unevenly, as with one spin in four, lies closer to parallel spins, at +28 meV per Co with the full k-points, but isn't counted as the best other state. The list leaves out further states, from +74 up."]}}